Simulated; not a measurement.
{"formula": "PtSb2", "space_group": "Pa-3", "property": "sound speeds, the Debye temperature, and rough estimates of the thermal conductivity", "method": {"name": "Christoffel's equation for sound, starting from the crystal as relaxed in r²SCAN", "program": "VASP 6.6.1", "run_in": "r²SCAN", "by_quantity": ["Debye temperature, longitudinal speed of sound, transverse speed of sound: r²SCAN, from the elastic constants"], "in_general": "The elastic constants, from strained cells in the ground state's own method, give the speeds and the Debye temperature. Cahill's model gives the conductivity of a glass, and Slack's formula a rough one for the crystal, with no scattering calculated and the anharmonicity guessed from Poisson's ratio. In our test on 51 measured crystals, with r²SCAN's elastic constants, Slack's was typically off by a factor of 2.6, either way. The ground state's own program gives the stresses. Our own scripts fit the elastic constants to them, and apply the published formulas."}, "values": {"longitudinal_sound_speed_of_a_polycrystal_in_km/s": 4.47, "shear_sound_speed_of_a_polycrystal_in_km/s": 2.58, "Debye_mean_of_the_sound_speeds_in_km/s": 2.85, "highest_sound_speed_in_any_direction_in_km/s": 4.81, "lowest_sound_speed_in_any_direction_in_km/s": 2.33, "acoustic_impedance_of_a_polycrystal_in_MRayl": 47.3, "Debye_temperature_from_the_elastic_constants_in_K": 299, "least_lattice_thermal_conductivity_at_300_K_by_Cahill's_model_in_W/(m_K)": 0.62, "lattice_thermal_conductivity_at_300_K_by_Slack's_formula_in_W/(m_K)": null}, "structure": {"cell": {"a": 6.506}, "sites": [["Pt", "4a", 0, 0, 0], ["Sb", "8c", 0.3753, 0.3753, 0.3753]], "relaxed_in": "r²SCAN", "starting_structure": "a measured one from the Crystallography Open Database"}, "notes_on_the_results": {"notes": ["Sound, from the elastic constants by VASP's r²SCAN: in a polycrystal 4.47 km/s lengthwise and 2.58 in shear, from a bulk modulus of 117 GPa, a shear modulus of 70.5 GPa and a density of 10.58 g/cm³. Its acoustic impedance is 47.3 MRayl.", "The three waves' speeds in km/s are 4.81, 2.33 and 2.33 along a. Over all directions they range from 2.33 to 4.81.", "Debye temperature: 299 K, from a mean speed of 2.85 km/s, which is over the single crystal's directions and weights the slowest waves most.", "Cahill's model gives 0.62 W/(m K) at 300 K for the conductivity that its lattice would have as a glass, which is roughly the least that it could have.", "In r²SCAN it is a metal, whose electrons carry and scatter heat, so Slack's estimate is left out."]}, "run_times": {"this_calculation": ["The learned potential PET-OMat, finite-difference Hessian to precondition DFT's relaxation, 2 runs (12 atoms): 6 s each on 4 vCPUs (AMD EPYC).", "VASP, r²SCAN relaxation in a fixed cell for the elastic constants, 2 runs (12 atoms, 9×9×9 k-mesh): 40 min (3 steps) and 52 min (4 steps) on 32 vCPUs (Intel Xeon).", "Together these used 49 vCPU-hours."]}}